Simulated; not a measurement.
{"formula": "CdMnS2", "space_group": "P3m1", "property": "refractive index and optical absorption", "method": {"name": "r²SCAN by independent particles, moved to HSE06's gap, without excitons, local fields, phonons or spin–orbit coupling", "program": "dft", "known_error": "We have no test on magnets, and in our tests on 54 other crystals with direct gaps over 1.2 eV, it missed the refractive index measured below the gap by 3% on average."}, "notes": ["In a magnet one shift for all transitions is crude, and those within an ion's own shell, which colour many such crystals, are missing. Its magnetic order, with its orbitals, has less symmetry than the given structure, and so adds to any difference between polarisations. Domains, or warmth, would average that part out.", "The onsets share the error of HSE06's gap. In our tests on eight chalcogenides of divalent manganese, HSE06 missed the measured gap by 0.3 eV on average, and was about 1 eV too narrow in the one oxide.", "The remaining notes are on the crystal's structure and ground state.", "r²SCAN can choose the wrong magnetic order, or give one to a crystal that really has none."], "caution": "Some of these results are doubtful; see the notes after them.", "values": {"refractive_index_at_long_wavelengths": 2.27, "electronic_permittivity": 5.18, "refractive_index_at_589_nm": 2.4, "refractive_index_at_589_nm_by_polarisation": {"across c": 2.39, "along c": 2.43}, "birefringence_at_long_wavelengths": 0.038, "birefringence_at_589_nm": 0.047, "abbe_number": 12, "onset_of_direct_absorption_at_1_per_μm_eV": 2.9, "onset_above_band_gap_eV": 0.06, "onset_of_direct_absorption_at_10_per_μm_eV": 3.66, "direct_absorption_at_589_nm_per_μm": 0, "efficiency_of_an_ideal_solar_cell_0.5_μm_thick_by_direct_absorption_percent": 5.6}, "structure": {"cell": {"a": 4.047, "c": 6.617}, "sites": [["Cd", "1a", 0, 0, 0], ["Mn", "1b", "1/3", "2/3", 0.4921], ["S", "1a", 0, 0, 0.3847], ["S", "1b", "1/3", "2/3", 0.857]], "relaxed_in": "r²SCAN", "starting_structure": "a calculated one from the Materials Project"}, "ground_state": {"method": "r²SCAN", "program": "dft", "energy_above_hull_meV_per_atom": 19, "magnetic_order": "antiferromagnetic"}, "notes_on_the_results": {"notes": ["Every transition is moved up by 0.72 eV, which makes the least direct gap 2.85 eV, as in HSE06. That is also its band gap, to within 0.02 eV.", "The transition across r²SCAN's least direct gap is allowed: its Kane energy 2|p|²/m is 2.95 eV, as a mean over polarisations (2.0 across c and 4.8 along c). That is summed over the 2 transitions within about 0.03 eV of the lowest. Another strong transition lies only 0.11 eV higher, and isn't counted.", "Some polarisation reaches 1 per μm at 2.87 eV, and at 2.98 eV all of them do, a spread of 0.11 eV. By axis, it is first reached at 2.92 eV across c and 2.89 eV along c.", "Up to 10 eV, the mean ε₂, smoothed by 0.1 eV, has peaks of 6.2 at 7.6 eV and 6.1 at 8.7 eV.", "Sunlight (AM1.5G) offers 2.8 mA/cm² above the band gap of 2.84 eV, of which a film 500 nm thick on a mirror, with no reflection at its front, absorbs 2.4. With only the radiative loss of a perfect absorber with that gap, a film's efficiency would be 5.6%.", "The order of its spins splits polarisations that the given structure makes alike, so the spread of the onsets is unsure, and the birefringence may owe something to that order.", "The remaining notes are on the crystal's structure and ground state.", "A non-collinear magnetic order, of which none was calculated, is likely to be lower.", "In its magnetic order, a distortion strains the crystal by up to 0.2% and shifts atoms by up to 0.01 Å, which is averaged out in the structure that is given.", "Without a U, the gap in r²SCAN of a compound with moments on an open d shell can be several times too narrow."]}, "run_times": {"this_property": ["HSE06 single point with band energies (16 atoms, 24 k-points, bands at 2 k-points, spin-polarised): 77 s on 16 vCPUs (Intel Xeon).", "r²SCAN single point with independent-particle optics (16 atoms, 144 k-points, 184 bands, k·p interpolation between the k-points, spin-polarised): 3.6 min on 16 vCPUs (Intel Xeon).", "r²SCAN single point with independent-particle optics (16 atoms, 144 k-points, 1 k-point for the optics, 48 empty bands, spin-polarised): 2.4 min on 16 vCPUs (Intel Xeon).", "Together these used 1.9 vCPU-hours."]}}